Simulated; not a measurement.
{"formula": "S2Cl2", "space_group": "Fdd2", "property": "band gap", "method": {"name": "HSE06, without phonons or spin–orbit coupling, but for the values that name the coupling", "program": "dft", "known_error": ""}, "notes": ["HSE06's band edges were sought on its k-mesh, at points where the ground state's bands lie at or near their edges, and where its own levels pointed to a narrower gap. So a place that symmetry doesn't fix is usually taken from those bands, and is only rough.", "Coordinates of k are in the reciprocal axes of the conventional cell."], "values": {"band_gap_eV": 3.77, "gap_type": "indirect", "valence_top_at": "near k = (0, 0, 0.56)", "conduction_bottom_at": "near k = (1, 1, 0.16)", "least_direct_gap_eV": 3.82, "least_direct_gap_at": "near k = (1, 1, 0.16)", "band_gap_with_spin_orbit_eV": 3.77}, "structure": {"cell": {"a": 17.045, "b": 21.261, "c": 4.669}, "sites": [["S", "16b", 0.0191, 0.1569, 0], ["S", "16b", 0.0717, 0.3167, 0.714], ["Cl", "16b", 0.0162, 0.416, 0.2231], ["Cl", "16b", 0.1162, 0.0011, 0.2139]], "relaxed_in": "r²SCAN+rVV10", "starting_structure": "a measured one from the Crystallography Open Database"}, "ground_state": {"method": "r²SCAN+rVV10", "program": "dft", "energy_above_hull_meV_per_atom": 0, "band_gap_eV": 2.85, "magnetic_order": "none"}, "notes_on_the_results": {"notes": ["Spin–orbit coupling doesn't change the gap in r²SCAN on this structure, and so is taken not to change HSE06's."]}, "run_times": {"this_property": ["HSE06 single point with band energies (16 atoms, 24 k-points, bands at 6 k-points): 29 s on 16 vCPUs (AMD EPYC).", "r²SCAN single point, 2 runs (16 atoms): 12 s (24 k-points) and 27 s (135 k-points) on 4 vCPUs (AMD EPYC).", "r²SCAN single point with band energies (16 atoms, 24 k-points, bands at 56 k-points): 12 s on 16 vCPUs (AMD EPYC).", "r²SCAN single point with band energies, 2 runs (16 atoms, 24 k-points): 18 s (bands at 15 k-points) and 22 s (bands at 28 k-points) on 4 vCPUs (AMD EPYC).", "r²SCAN+SOC single point with band energies (16 atoms, 24 k-points, with a search for the band edges over many further k-points): 41 s on 16 vCPUs (AMD EPYC).", "Together these used 27 vCPU-minutes.", "Of these, the runs added for a study of the band edges with spin–orbit coupling (methods run: r²SCAN, r²SCAN+SOC) used 19 vCPU-minutes.", "A calculation may also rest on runs that weren't added for it."]}}